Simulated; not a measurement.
{"formula": "BeS", "space_group": "F-43m", "property": "relaxed structure and ground state", "method": {"name": "r²SCAN-L", "program": "VASP 6.6.1", "in_general": "The crystal is relaxed with density functional theory in VASP, a plane-wave PAW code, using r²SCAN-L, a meta-GGA functional that takes the density's Laplacian in place of the orbitals' kinetic energy, with spin. DFT starts from a learned potential's guess (PET-MAD or PET-OMat) where that lies near the starting structure, and from the starting structure too where the guess goes far. A few collinear magnetic orders are tried wherever a moment survives, and the relaxation keeps the starting symmetry unless such an order lowers it. All this is at 0 K, for perfectly ordered crystals, without zero-point energy, spin–orbit coupling, a Hubbard U or long-range dispersion forces. VASP gives the energies, forces and stresses, and our own optimiser moves the atoms and the cell, with the stress corrected for the finite cutoff. With moments it converges badly in VASP at these settings. In our tests on 16 small magnets a tenth of its runs failed, and only four crystals had a result after four or more hours on 16 CPUs. Four elements that it doesn't take here converged in it to energies that seem too low by over 0.1 eV per atom, and a compound could do the same.", "caveats": ["In our tests this functional took one or more elements, which it isn't run on, to energies that seem too low by over 0.1 eV per atom. A compound could do the same."]}, "structure": {"cell": {"a": 4.863}, "sites": [["Be", "4a", 0, 0, 0], ["S", "4c", 0.25, 0.25, 0.25]], "relaxed_in": "r²SCAN-L", "starting_structure": "a measured one from the Crystallography Open Database", "before_relaxation": {"space_group": "F-43m", "cell": {"a": 4.85}, "sites": [["Be", "4a", 0, 0, 0], ["S", "4c", 0.25, 0.25, 0.25]]}}, "values": {"volume_Å3_per_atom": 14.38, "density_g_per_cm3": 2.37, "formation_energy_eV_per_atom": -1.18, "band_gap_eV": 3.51, "least_direct_gap_eV": 5.96, "magnetic_order": "none"}, "measured": ["Measured at an unlisted temperature: a = 4.850 Å (Wyckoff, Crystal Structures, volume 1, 1963; COD 9008836). That cell is probably in the old kX units, and so may be 0.2% too short. The relaxed volume is 0.8% larger."], "notes_on_the_results": {"notes": ["Relaxed BeS: space group F-43m, 2 atoms in the primitive cell, 14.38 Å³ per atom, 2.37 g/cm³", "Neighbours: Be has 4 S at 2.11 Å [BeS₄ tetrahedron]. S has 4 Be at 2.11 Å. The shortest Be–Be distance is 3.44 Å.", "Formation energy: −1.180 eV per atom, from hcp Be (space group P6_3/mmc) and orthorhombic S₈ (space group Fddd).", "Magnetism: no moments survive from a start with parallel spins.", "Band gap (r²SCAN-L): 3.51 eV, indirect, from Γ to X. The least direct gap is 5.96 eV, at a point near k = (0.1, 0.04, 0). Here k is in the reciprocal axes of the conventional cell."]}, "run_times": {"this_calculation": ["VASP, r²SCAN-L single point, 2 runs (2 atoms): 10 s (9×9×9 k-mesh) and 13 s (6×6×6 k-mesh, spin-polarised, light settings) on 4 vCPUs (Intel Xeon).", "The learned potential PET-OMat, finite-difference Hessian to precondition DFT's relaxation (2 atoms): 7 s on 4 vCPUs (Intel Xeon).", "VASP, r²SCAN-L relaxation (2 atoms, 6×6×6 k-mesh, 3 steps): 20 s on 4 vCPUs (AMD EPYC).", "VASP, r²SCAN-L single point with band energies (2 atoms, 7×7×7 k-mesh, bands at 139 k-points): 41 s on 4 vCPUs (Intel Xeon).", "Together these used 6.1 vCPU-minutes."]}}